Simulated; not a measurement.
{"formula": "Cu2ZnSnSeS3", "space_group": "P1", "property": "point defect", "of": {"defect": "Se vacancy"}, "method": {"name": "HSE06 supercell at one k-point, with the atoms held where r²SCAN left them after a search in PBEsol, and corrected for its size", "program": "VASP 6.6.1, with our DFT code for the band gap and the permittivities, and pydefect 0.10.1 for the correction", "known_error": "Seven anion vacancies' levels were 0.5 eV from measured ones on average."}, "notes": ["VASP then ran HSE06 on one of the defect's structures and on the perfect cell, with the atoms held. Those are the states that were stable in r²SCAN or might become so, and the hybrid hasn't tested any other charge. The valence-band top is the perfect cell's highest level, moved by r²SCAN's step from its k-point to the true top, and the gap of 1.2 eV is HSE06's by our DFT code. These values leave out spin–orbit coupling, which hardly changes the ground state's gap.", "The remaining notes are on the crystal's structure and ground state.", "r²SCAN puts Cu's and Ag's filled d levels too high, so such a compound's gap is typically 0.6 to 1.1 eV too narrow, and can close."], "caution": "Some of these results are doubtful; see the notes after them.", "values": {"host_band_gap_eV": 1.16, "stable_charges": [0], "further_charges_may_be_stable": true, "transition_levels": []}, "structure": {"cell": {"a": 5.484, "b": 5.479, "c": 6.722, "alpha": 114.16, "beta": 114.22, "gamma": 89.84}, "sites": [["Cu", "1a", 0, 0, 0], ["Cu", "1a", 0.2061, 0.736, 0.4715], ["Zn", "1a", 0.4732, 0.5179, 0.9916], ["Sn", "1a", 0.7311, 0.2601, 0.4845], ["Se", "1a", 0.5979, 0.1151, 0.7468], ["S", "1a", 0.1143, 0.6496, 0.7428], ["S", "1a", 0.3364, 0.3847, 0.2277], ["S", "1a", 0.8604, 0.8702, 0.2272]], "relaxed_in": "r²SCAN", "starting_structure": "a calculated one from the Materials Project"}, "ground_state": {"method": "r²SCAN", "program": "our DFT code", "energy_above_hull_meV_per_atom": 13, "magnetic_order": "none"}, "notes_on_the_results": {"notes": ["Charges from +2 to 0 were calculated, in a supercell of 48 atoms whose images lie 10.3 Å apart. There, at one mean-value k-point, away from Γ, VASP relaxed six defect structures with PBEsol, and then, with r²SCAN, the best at each charge that the defect held. A relaxation stops, often at its first step in the second functional, once it is predicted to gain under 4 meV more in the first or 8 meV in the second, and that gain is counted. One that runs out of steps may have up to 50 meV left. The size correction (after Kumagai and Oba) uses a static permittivity of 11.3 to 12.0 by axis, from our DFT code's perturbation theory with r²SCAN. That functional gives this crystal a direct gap of only 0.37 eV, so the permittivity is a rough one, from a coarse k-mesh that avoids the points of high symmetry.", "The defect is neutral at every Fermi level, with no level found in the gap. No positive state was found to be stable in the gap. No negative state was found to be stable in the gap.", "Counting from the valence-band top, the study from r²SCAN's energies, in the same gap, has no level in the gap.", "At a charge of 0, its 2 nearest Cu (at first 2.44 Å away) move about 0.4 Å outwards, its nearest Zn (at first 2.45 Å away) moves about 0.5 Å outwards, and its nearest Sn (at first 2.55 Å away) moves about 0.6 Å inwards.", "No run was made at a negative charge, since the search stops where PBEsol shows no level of the defect's own for more electrons, so such a state isn't ruled out."]}, "run_times": {"this_property": ["Our DFT code, r²SCAN single point (8 atoms, 72 k-points): 13 s on 4 vCPUs (AMD EPYC).", "Our DFT code, HSE06 single point with band energies (8 atoms, 100 k-points, bands at 2 k-points): 2.4 min on 16 vCPUs (AMD EPYC).", "Our DFT code, r²SCAN single point with band energies (8 atoms, 160 k-points, bands at 4 k-points): 27 s on 4 vCPUs (AMD EPYC).", "Our DFT code, r²SCAN DFPT permittivity and Born charges with their ground state (8 atoms, 4×4×4 k-mesh): 95 s on 16 vCPUs (AMD EPYC).", "Our DFT code, r²SCAN DFPT Γ-point phonons with their ground state (8 atoms, 4×4×4 k-mesh): 40 s on 16 vCPUs (AMD EPYC).", "pydefect, finite-size charge corrections, 3 runs: 2 s each on 4 vCPUs (AMD EPYC), summing to 6 s.", "Its runs, timed or not, include those on the perfect crystal, and the semilocal search for the defect's structures."]}}